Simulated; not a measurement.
{"formula": "CuAg14Zn", "space_group": "Amm2", "property": "relaxed structure and formation energy", "method": {"name": "r²SCAN", "program": "dft", "known_error": "On alloys and other crystals with few anions or none in our tests, it missed measured formation enthalpies by 0.05 eV per atom and volumes by 1.5% on average. Its competing phases and elements may have used any of our builds. Put on one zero, their energies agreed within 0.13 meV per atom in nine of ten, but about one magnetic run in fifty ended in another state."}, "notes": ["A learned potential took the relaxation's first steps, and DFT finished it. No distortion of lower symmetry was looked for, except any that an order of spins or orbitals brings, so the crystal may be unstable against one.", "The hull is built from a list of measured and predicted phases of these elements, in the same method. Most of those were relaxed by a learned potential and then loosely by DFT, which in a few left the potential's cell as it was.", "In our tests the cohesive energies of 22 transition metals missed by 0.4 eV per atom on average, and a compound carries its elements' errors in proportion.", "The states at the Fermi level are averaged over about 0.1 eV.", "A label such as Ag1 counts that element's sites, in the structure's order.", "The formation energy is relative to fcc Cu, fcc Ag and hcp Zn.", "Our list of phases has no other structure of this formula, so none was compared."], "structure": {"cell": {"a": 9.378, "b": 5.783, "c": 9.894}, "sites": [["Cu", "2a", 0, 0, 0], ["Ag", "2b", 0.5, 0, 0.1611], ["Ag", "2b", 0.5, 0, 0.6611], ["Ag", "4c", 0.2482, 0, 0.8315], ["Ag", "4c", 0.2491, 0, 0.3311], ["Ag", "4d", 0, 0.2496, 0.2534], ["Ag", "4e", 0.5, 0.2501, 0.9132], ["Ag", "8f", 0.2396, 0.2491, 0.0785], ["Zn", "2a", 0, 0, 0.4999]], "relaxed_in": "r²SCAN", "before_relaxation": {"source": "a calculated one from the Alexandria database", "space_group": "Amm2", "cell": {"a": 9.427, "b": 5.891, "c": 10.099}, "sites": [["Cu", "2a", 0, 0, 0], ["Ag", "2b", 0.5, 0, 0.1613], ["Ag", "2b", 0.5, 0, 0.6615], ["Ag", "4c", 0.2476, 0, 0.8321], ["Ag", "4c", 0.2488, 0, 0.3314], ["Ag", "4d", 0, 0.2495, 0.2536], ["Ag", "4e", 0.5, 0.2499, 0.9135], ["Ag", "8f", 0.2397, 0.2492, 0.0788], ["Zn", "2a", 0, 0, 0.4999]]}}, "values": {"formation_energy_eV_per_atom": 0.023, "energy_above_hull_meV_per_atom": 37, "cohesive_energy_eV_per_atom": 2.82, "band_gap_eV": 0.0, "states_at_fermi_level_per_eV_per_atom": 0.29, "unenhanced_sommerfeld_coefficient_mJ_per_K2_per_mol_of_atoms": 0.68, "density_g_per_cm3": 10.15, "volume_Å3_per_atom": 16.77, "magnetic_order": "none", "dimensions_of_bonding": 3, "is_polar": true, "nearest_neighbours_Å": {"Cu–Ag": 2.78, "Ag–Zn": 2.79, "Ag–Ag": 2.84}, "neighbours": {"Cu": "10 Ag at 2.78 to 2.89 Å and 2 Zn at 2.89 Å [anticuboctahedron]", "Ag1, Ag2 and Ag6": "12 Ag at 2.85 to 2.96 Å [anticuboctahedron]", "Ag3": "11 Ag at 2.84 to 2.90 Å and 1 Cu at 2.86 Å [cuboctahedron]", "Ag4": "11 Ag (4 at 2.85, 2 at 2.88 and 5 at 2.89 Å) and 1 Zn at 2.87 Å [cuboctahedron]", "Ag5": "2 Zn at 2.83 and 2.90 Å, 8 Ag at 2.84 to 2.90 Å and 2 Cu at 2.84 and 2.89 Å [anticuboctahedron]", "Ag7": "1 Cu at 2.78 Å, 1 Zn at 2.79 Å and 10 Ag at 2.84 to 2.96 Å [cuboctahedron]", "Zn": "10 Ag at 2.79 to 2.90 Å and 2 Cu at 2.89 Å [anticuboctahedron]"}, "lowest_mixture_of_other_formulas": [{"formula": "Ag", "share_of_atoms": 0.875}, {"formula": "Cu5Zn8", "space_group": "I-43m", "share_of_atoms": 0.086, "formation_energy_eV_per_atom": -0.126, "structure_is_from": "the Materials Project"}, {"formula": "Cu3Zn", "space_group": "Pm-3m", "share_of_atoms": 0.04, "formation_energy_eV_per_atom": -0.076, "structure_is_by_analogy": true}], "energy_above_that_mixture_meV_per_atom": 37}, "notes_on_the_results": {"notes": ["No lower state came from starting with parallel spins."]}, "run_times": {"relaxation_and_ground_state": ["The learned potential PET-MAD, first guess at the structure, which DFT may not use (16 atoms): 17 s on 4 vCPUs (AMD EPYC).", "r²SCAN single point, 2 runs (16 atoms): 43 s (32 k-points, spin-polarised) and 60 s (120 k-points, light settings) on 4 vCPUs (Intel Xeon).", "r²SCAN single point, 3 runs (16 atoms): from 8 s (120 k-points, spin-polarised, light settings) to 21 s (864 k-points) on 16 vCPUs, summing to 48 s.", "r²SCAN relaxation, 2 runs (16 atoms, 6 steps): 34 s (144 k-points) and 1.7 min (864 k-points) on 16 vCPUs (Intel Xeon).", "r²SCAN single point with band energies (16 atoms, 180 k-points, bands at 154 k-points): 50 s on 16 vCPUs (Intel Xeon).", "Together these used 70 vCPU-minutes."]}}